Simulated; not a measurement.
{"formula": "Hf2ZrCo4Si4", "space_group": "Immm", "property": "orbital make-up of the electronic states", "method": {"name": "r²SCAN, with Löwdin's projections of the states", "program": "our DFT code", "known_error": "In our tests on 61 crystals, our DFT code and VASP agreed within 0.05 eV on a centre and 1 point on a share nine times in ten, but another choice of orbitals often changes a share by 10 to 60% of itself, and typically moves a centre by 0.1 eV, or by 0.3 for an early metal's d and 0.7 for a metal's p."}, "notes": ["Our DFT code projects the states on free atoms' orbitals, made orthogonal by Löwdin's method, and our own script averages over energy, so counts and shares are approximate.", "A shell's centre is the mean energy of the middle 80% of its filled states, over all its element's atoms, and its marks are the means around their 10% and 90% points. Its count includes its share of the bonds, so a formally empty shell has one too.", "Energies are from the Fermi level, and states are counted down to −12 eV, or −17 for Hf 5d, Zr 4d and Si 3p. A shell may have gaps between its marks, so its centre is a mean and needn't be a level. Weight in a distant band can pull a mark far out, and the centre too.", "Densities of states are of both spins, and are converged to about 5%, except beside narrow peaks and in dips. Those at the Fermi level are averaged over about 0.1 eV, so beside a steep edge they take in its tail.", "The rest of the states lies in shells that aren't named, such as most elements' outer s, or in no orbital, as between the atoms. Most metals' empty p shells aren't projected on, so their neighbours' counts and shares take in part of that weight.", "These states are calculated without spin–orbit coupling, which would split Hf 5d.", "The remaining notes are on the crystal's structure and ground state.", "r²SCAN puts the magnetic metals Cr, Fe and Co too low in energy beside many of their compounds, so one that has been made can seem unstable, most of all where that element is among its competing phases.", "r²SCAN can give a metal moments that are too large, or that the real one lacks, and can choose the wrong order."], "values": {"filled_shells": {"Hf 5d": {"electrons_per_atom": 3.2, "centre_eV": -3.09, "lower_mark_eV": -7.6, "upper_mark_eV": -0.8}, "Zr 4d": {"electrons_per_atom": 3.3, "centre_eV": -2.51, "lower_mark_eV": -6.5, "upper_mark_eV": -0.4}, "Co 3d": {"electrons_per_atom": 7.9, "centre_eV": -2.0, "lower_mark_eV": -3.9, "upper_mark_eV": -0.7}, "Si 3p": {"electrons_per_atom": 3.0, "centre_eV": -3.76, "lower_mark_eV": -6.4, "upper_mark_eV": -1.3}}, "states_at_the_fermi_level_per_eV_per_atom": 0.42, "mean_states_per_eV_per_atom_in_ranges_from_the_fermi_level": {"−1.5 to 0 eV": 0.99, "−0.3 to 0 eV": 0.53, "0 to 0.3 eV": 0.55, "0 to 1.5 eV": 0.47}, "shares_at_the_fermi_level_percent": {"Co 3d": 53, "Zr 4d": 15, "Si 3p": 13, "Hf 5d": 12, "the rest": 7}, "states_at_the_fermi_level_per_eV_per_atom_of_its_element": {"Hf 5d": 0.28, "Zr 4d": 0.68, "Co 3d": 0.61, "Si 3p": 0.15}}, "structure": {"cell": {"a": 3.777, "b": 6.399, "c": 12.583}, "sites": [["Hf", "4i", 0, 0, 0.3718], ["Zr", "2b", 0, 0.5, 0.5], ["Co", "8l", 0, 0.1983, 0.1763], ["Si", "4g", 0, 0.3058, 0], ["Si", "4j", 0.5, 0, 0.2171]], "relaxed_in": "r²SCAN", "starting_structure": "a calculated one from the Open Quantum Materials Database"}, "ground_state": {"method": "r²SCAN", "program": "our DFT code", "energy_above_hull_meV_per_atom": 16, "magnetic_order": "ferromagnetic"}, "repeats": [{"of": "the analysis of the shells", "report": ["Our own script projected VASP's r²SCAN states of our DFT code's structure on free atoms' orbitals, made orthogonal by Löwdin's method, so counts and shares are approximate.", "Filled states per atom, of the shells that this analysis covers, with their centre, and in brackets their mean energies around the 10% and the 90% mark: Hf 5d, 3.2 electrons at −3.10 eV (−7.66 to −0.82); Zr 4d, 3.3 electrons at −2.52 eV (−6.55 to −0.42); Co 3d, 8.0 electrons at −2.00 eV (−3.92 to −0.66); Si 3p, 3.0 electrons at −3.77 eV (−6.36 to −1.31).", "Energies are from the Fermi level, and states are counted down to −12 eV, or −17 for Hf 5d, Zr 4d and Si 3p. A shell may have gaps between its marks, and a little weight in a distant band can pull either one far out."]}, {"of": "the analysis of the Fermi level", "report": ["Our own script projected VASP's r²SCAN states of our DFT code's structure on free atoms' orbitals, made orthogonal by Löwdin's method, so counts and shares are approximate.", "States at the Fermi level, per eV and per atom of each element: Hf 5d 0.280, Zr 4d 0.677, Co 3d 0.600 and Si 3p 0.151. So the states there are 12% Hf 5d, 15% Zr 4d, 53% Co 3d, 13% Si 3p and 7% in other orbitals.", "All the states, of both spins, per eV and atom: 0.414 at the Fermi level. Below it they average 0.532 over 0.3 eV and 0.989 over 1.5 eV, and above it 0.548 and 0.464.", "Within 1.5 eV of the Fermi level, and averaged over about 0.1 eV, that density is highest (1.47) at −1.30 eV. It is lowest (0.35) at +0.50 eV."]}], "notes_on_the_results": {"notes": ["Within 1.5 eV of the Fermi level the density of states, per eV and atom and averaged over about 0.1 eV, is highest (1.45) at −1.30 eV. Within 1.5 eV of the Fermi level it is lowest (0.34) at +0.50 eV."]}, "run_times": {"this_property": ["Our DFT code, r²SCAN single point with density of states (11 atoms, 10×10×10 k-mesh, 18×18×18 k-mesh for the density of states, spin-polarised): 2.4 min on 16 vCPUs (AMD EPYC)."]}}